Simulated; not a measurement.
{"formula": "MnPo2O6", "space_group": "P2_1/c", "property": "magnetic ground state among collinear orders", "method": {"name": "r²SCAN+U (U = 1.7 eV on Mn)", "program": "dft", "known_error": "On oxides and halides with a U in our tests, it told rightly whether a magnet has a net moment or is an antiferromagnet in 158 of 184, missed measured ordered moments by 0.3 μB on average, and gave an order to 10 of 11 that really have none."}, "notes": ["The moments are spins alone, and a site's is that within a sphere whose radius is about 0.4 of its atom's shortest bond.", "The values with spin–orbit coupling rest on a further run, with no atom moved and the spins started along c. All the others leave it out.", "Nearly all the compounds of Po from which the hull is built are copies of like elements' compounds, so a missing competing phase is likelier than usual.", "Without spin–orbit coupling, the gap in r²SCAN+U of a compound of Pb, Bi or Po can be far wider than the real one, as it is in PbTe and Bi₂Te₃.", "With spin–orbit coupling a gap in r²SCAN+U is usually too narrow, so it needn't be nearer the real one than the gap without."], "caution": "Some of these results are doubtful; see the notes after them.", "values": {"magnetic_order": "ferromagnetic", "kind_of_order_is_decided_in_this_method": true, "net_moment_μB_per_formula_unit": 3.0, "magnetisation_T": 0.28, "site_moments_μB": {"Mn": 2.59}, "with_spin_orbit": {"sizes_of_spin_moments_μB": {"Mn": 2.58}, "net_spin_moment_μB_per_formula_unit": 2.98}, "without_it_on_the_same_k_points": {"sizes_of_spin_moments_μB": {"Mn": 2.59}, "net_spin_moment_μB_per_formula_unit": 3.0}, "list_of_orders": [{"order": "parallel spins", "energy_meV_per_magnetic_atom": 0}, {"order": "spins opposed in none of the Mn–Mn pairs at 5.21 Å, half at 5.54 Å and none at 6.48 Å", "energy_meV_per_magnetic_atom": 0.9}, {"order": "spins opposed in none of the Mn–Mn pairs at 5.21 Å, half at 5.54 Å and all at 6.48 Å", "energy_meV_per_magnetic_atom": 1.0}, {"order": "spins opposed in none of the Mn–Mn pairs at 5.21 Å, all at 5.54 Å and none at 6.48 Å", "energy_meV_per_magnetic_atom": 1.8}, {"order": "spins opposed in all of the Mn–Mn pairs at 5.21 Å, none at 5.54 Å and none at 6.48 Å", "energy_meV_per_magnetic_atom": 2.6}]}, "structure": {"cell": {"a": 5.212, "b": 6.484, "c": 8.975, "beta": 124.19}, "sites": [["Mn", "2a", 0, 0, 0], ["Po", "4e", 0.3011, 0.1315, 0.7805], ["O", "4e", 0.1436, 0.0688, 0.2389], ["O", "4e", 0.2543, 0.7402, 0.5851], ["O", "4e", 0.334, 0.147, 1.0231]], "relaxed_in": "r²SCAN+U (U = 1.7 eV on Mn)", "starting_structure": "a guess, made by putting other elements into another crystal's structure, with its cell estimated from like compounds, by learned potentials and a fit to DFT's volumes"}, "ground_state": {"method": "r²SCAN+U", "program": "dft", "energy_above_hull_meV_per_atom": 29}, "notes_on_the_results": {"notes": ["By their coarse meshes of k-points, the list's energies can be several meV off.", "This is the lowest state found from 11 collinear starts. The list's distances and energies, per Mn, are from rougher runs with fewer k-points, on the structure relaxed from parallel spins. With the full k-points, and relaxed only where that promised a gain, the best other state (spins opposed in none of the pairs at 5.21 Å, half at 5.54 Å and all at 6.48 Å) lies 1.0 meV per Mn higher. The list leaves out further states, from +3.0 up."]}}